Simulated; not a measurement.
{"material": "ErS on AlGaN₂(000-1)", "family": "contacts to nitride semiconductors", "design": {"semiconductor": "AlGaN2", "face": "(000-1)", "contact": "ErS"}, "name": "ErS on AlGaN₂(000-1)", "semiconductor": "AlGaN2", "semiconductor_face": "(000-1)", "contact": "ErS", "contact_structure": "relaxed from COD 1527342", "contact_space_group": "Fm-3m", "spin": "none, so any magnetic order is left out", "terminating_element": null, "segregated_element": null, "method": "Periodic cells of alternating semiconductor and contact, each with two interfaces and its own orientation of the contact, which takes the strain. The learned potential PET-MAD chose each cell's endings and arrangement. Our DFT code then relaxed all but the semiconductor's middle in r²SCAN (PAW, 480 eV). A barrier joins r²SCAN's Fermi level to the bulk's HSE06 band edges through the electrostatic potential in that middle, with spin–orbit coupling in the valence edge. It is the named face's, and the interface energy is the mean of that face's and the opposite one's. The interface energy is against the bulk semiconductor and the strained contact, whose strain energy is the learned potential's, at the chemical potentials given, which are in the middle of any range that is left free, and against the pure element for any added atoms. That with no reservoir has each cell at the potentials that favour it least, of those that the two crystals allow with the difference between the two mixed elements held as given. A relaxation has settled once its forces are under 0.12 eV/Å and the next step promises under 0.03 eV, or once they are under 0.35 eV/Å and two steps have gained under 0.03 eV.", "check_against_measurements": {"summary": "This method failed its comparison with measurements on such contacts. Against published electron barriers of 13 contacts on GaN and AlN, it was 1.16 eV off (root mean square), though studies of n-type and p-type layers differ by more than that among themselves. Within one study, the difference between two contacts was 1.00 eV off, which is worse than the 0.42 eV of predicting none. AlGaN₂, BN, most compounds and interface energies are unchecked. That comparison came before the search was made to favour stoichiometric faces, and a rerun of most of its cases was still worse than predicting none. The calculated gaps of GaN and AlN are 3.15 and 5.61 eV, against a measured 3.43 (Liu et al., MRS Proceedings) and 6.02 (Physical Review B 82, 075208, 2010). So these values are this method's, and aren't known to be a real contact's.", "properties": {}}, "known_limit": "Where our DFT code holds a lanthanide's 4f shell in the core, it uses pslibrary's PAW files with an added f projector. That projector was set by agreement with VASP, so a repeat in VASP isn't wholly independent.", "notes": ["across this face the ordered alloy is a stack of pure planes, and each face is tried with only three of its four endings, so which parent compound's layer the contact meets, and a surplus of up to a plane, needn't be a preference", "on this polar face the barrier is rough, as the potential's slope in the semiconductor's middle is followed in a straight line to the face", "the 4f electrons of Er are held in the core, as for a trivalent atom", "every interface is clean and at 0 K; the search lets the outer 3 to 4 Å of each crystal mix, which for a reactive metal can take up most or all of the contact, as that may be only 11 Å thick", "the search is short and can miss the lowest arrangement, and the barriers have no image lowering or band bending", "the k-mesh is shifted to leave out the zone's centre, so states at a band's very edge aren't sampled; a negative barrier means that the Fermi level lies in the band, and its size is rough", "VASP supplied the band edges' small steps from the k-mesh to the true extrema, and the spin–orbit shift", "the learned potential was given Y in place of Er", "the two mixed elements' chemical potentials differ as the energies of formation of AlN and GaN do, or as nearly as the contact allows", "in choosing the cells, any more or less N than a stoichiometric face has was priced at whichever end of the semiconductor's range of chemical potentials favours it least", "AlGaN₂ is an ordered crystal, which stands for the alloy with equal parts", "the search could add or remove outer atoms, so the element that meets the contact needn't be the one that usually ends this face"], "electron_barrier_eV": 1.64, "hole_barrier_eV": 2.55, "hse06_band_gap_eV": 4.18, "interface_energy_J_per_m2": 0.63, "interface_energy_with_no_reservoir_J_per_m2": 0.84, "values_are": "means over the cells", "cells_without_a_result": 0, "barrier_standard_error_eV": 0.37, "barrier_standard_error_is": "from these cells' scatter", "chemical_potentials_against_the_elements_eV": {"Al": -2.6, "Ga": -0.65, "N": -0.65, "Er": -2.24, "S": -2.24}, "cells": [{"contact_face": "(111)", "contact_strains_percent": [-5.6, -5.6], "area_angstrom2": 34.3, "formula": "Al16Er13Ga16N34S13", "electron_barrier_eV": 2.0, "hole_barrier_eV": 2.18, "interface_energy_J_per_m2": 0.18, "rough_electron_barrier_at_the_opposite_face_eV": 0.42, "k_mesh": [6, 6, 1], "largest_force_eV_per_angstrom": 0.078, "relaxation_settled": true, "thickest_mixed_layer_angstrom": 0.2, "contact_atoms": 26, "contact_atoms_over_3.6_angstrom_from_the_semiconductors": 16, "structure_from_the_learned_potential": {"lattice_angstrom": [[6.291, 0.0, 0.0], [3.145, 5.448, 0.0], [2.552, -0.468, 37.389]], "species": ["S", "S", "S", "Er", "Er", "N", "S", "N", "Er", "Ga", "Ga", "N", "N", "Ga", "N", "N", "Ga", "Al", "Al", "Al", "Al", "N", "N", "N", "N", "Ga", "Ga", "Ga", "Ga", "N", "N", "N", "N", "Al", "Al", "Al", "Al", "N", "N", "N", "N", "Ga", "Ga", "Ga", "Ga", "N", "N", "N", "N", "Al", "Al", "Al", "Al", "N", "N", "N", "N", "Ga", "Ga", "Ga", "Ga", "N", "N", "N", "N", "Al", "Al", "Al", "Al", "N", "N", "N", "N", "Er", "Er", "S", "S", "S", "Er", "Er", "S", "S", "S", "Er", "Er", "Er", "S", "S", "S", "Er", "Er", "Er"], "cartesian_positions_angstrom": [[2.869, 0.49, -12.959], [5.878, 2.24, -12.962], [2.825, 4.074, -12.952], [1.569, 2.278, -11.145], [5.005, 4.248, -11.105], [0.834, 0.498, -10.035], [3.815, 2.261, -9.807], [6.946, 4.036, -10.031], [5.038, 0.252, -10.967], [1.455, 0.834, -8.135], [6.438, 3.714, -8.108], [9.38, 5.4, -7.287], [3.071, 0.035, -7.335], [3.189, 3.55, -7.742], [1.569, 2.643, -7.345], [4.874, 2.818, -7.211], [4.677, 0.984, -7.65], [-0.004, -0.014, -5.353], [7.852, 2.694, -5.398], [6.256, 5.445, -5.39], [4.77, 2.757, -5.318], [4.706, 0.912, -4.866], [6.328, 3.65, -4.809], [1.554, 0.896, -4.826], [3.144, 3.612, -4.853], [4.718, 0.908, -2.846], [6.291, 3.632, -2.846], [1.573, 0.908, -2.846], [3.145, 3.632, -2.846], [0.0, 0.0, -2.178], [7.864, 2.724, -2.178], [6.291, 5.448, -2.178], [4.718, 2.724, -2.178], [0.0, 0.0, -0.286], [7.864, 2.724, -0.286], [6.291, 5.448, -0.286], [4.718, 2.724, -0.286], [4.718, 0.908, 0.286], [6.291, 3.632, 0.286], [1.573, 0.908, 0.286], [3.145, 3.632, 0.286], [4.718, 0.908, 2.252], [6.291, 3.632, 2.252], [1.573, 0.908, 2.252], [3.145, 3.632, 2.252], [0.0, 0.0, 2.919], [7.864, 2.724, 2.919], [6.291, 5.448, 2.919], [4.718, 2.724, 2.919], [0.001, 0.002, 4.814], [7.863, 2.723, 4.814], [6.292, 5.448, 4.805], [4.721, 2.724, 4.814], [4.712, 0.904, 5.392], [6.292, 3.639, 5.393], [1.579, 0.904, 5.395], [3.146, 3.632, 5.375], [3.145, 3.634, 7.321], [4.696, 0.897, 7.354], [1.594, 0.894, 7.358], [6.293, 3.658, 7.355], [4.72, 2.726, 7.974], [6.288, 0.003, 7.981], [1.573, 2.723, 7.98], [3.147, 0.0, 8.123], [4.721, 2.728, 9.83], [1.584, 2.73, 9.838], [9.428, 5.44, 9.84], [3.151, 0.0, 10.116], [3.148, 3.633, 10.413], [6.295, 3.555, 10.576], [1.507, 0.938, 10.574], [4.777, 0.959, 10.584], [6.337, 1.798, 12.162], [3.282, 3.563, 12.616], [2.139, 1.765, 14.072], [5.372, 3.587, 14.14], [5.352, -0.014, 14.091], [7.45, 3.618, 15.75], [1.171, -0.023, 15.752], [6.397, 1.797, 17.485], [3.265, 3.605, 17.492], [3.271, -0.003, 17.491], [5.357, -0.008, 19.244], [2.218, 1.796, 19.244], [5.356, 3.604, 19.244], [7.464, 3.625, 20.938], [1.17, -0.023, 20.948], [4.302, 1.8, 20.942], [6.398, 1.809, 22.594], [3.262, 3.604, 22.634], [3.272, -0.016, 22.631]]}, "structure_relaxed_in_r2scan": {"lattice_angstrom": [[6.291, 0.0, 0.0], [3.145, 5.448, 0.0], [2.558, -0.497, 36.885]], "species": ["S", "S", "S", "Er", "Er", "N", "S", "N", "Er", "Ga", "Ga", "N", "N", "Ga", "N", "N", "Ga", "Al", "Al", "Al", "Al", "N", "N", "N", "N", "Ga", "Ga", "Ga", "Ga", "N", "N", "N", "N", "Al", "Al", "Al", "Al", "N", "N", "N", "N", "Ga", "Ga", "Ga", "Ga", "N", "N", "N", "N", "Al", "Al", "Al", "Al", "N", "N", "N", "N", "Ga", "Ga", "Ga", "Ga", "N", "N", "N", "N", "Al", "Al", "Al", "Al", "N", "N", "N", "N", "Er", "Er", "S", "S", "S", "Er", "Er", "S", "S", "S", "Er", "Er", "Er", "S", "S", "S", "Er", "Er", "Er"], "cartesian_positions_angstrom": [[2.862, 0.533, -12.863], [5.851, 2.281, -12.858], [2.821, 4.098, -12.848], [1.539, 2.318, -11.126], [4.988, 4.306, -11.097], [0.828, 0.541, -9.984], [3.797, 2.316, -9.804], [6.92, 4.069, -9.983], [5.02, 0.278, -10.978], [1.451, 0.839, -8.13], [6.434, 3.721, -8.108], [9.371, 5.394, -7.271], [3.079, 0.045, -7.318], [3.194, 3.549, -7.778], [1.571, 2.654, -7.323], [4.873, 2.8, -7.208], [4.68, 0.977, -7.782], [-0.014, -0.014, -5.366], [7.851, 2.698, -5.409], [6.262, 5.453, -5.408], [4.769, 2.748, -5.338], [4.706, 0.912, -4.825], [6.324, 3.652, -4.794], [1.552, 0.897, -4.809], [3.146, 3.612, -4.825], [4.718, 0.908, -2.846], [6.291, 3.632, -2.846], [1.573, 0.908, -2.846], [3.145, 3.632, -2.846], [0.0, 0.0, -2.178], [7.864, 2.724, -2.178], [6.291, 5.448, -2.178], [4.718, 2.724, -2.178], [0.0, 0.0, -0.286], [7.864, 2.724, -0.286], [6.291, 5.448, -0.286], [4.718, 2.724, -0.286], [4.718, 0.908, 0.286], [6.291, 3.632, 0.286], [1.573, 0.908, 0.286], [3.145, 3.632, 0.286], [4.718, 0.908, 2.252], [6.291, 3.632, 2.252], [1.573, 0.908, 2.252], [3.145, 3.632, 2.252], [0.0, 0.0, 2.919], [7.864, 2.724, 2.919], [6.291, 5.448, 2.919], [4.718, 2.724, 2.919], [0.001, 0.0, 4.824], [7.864, 2.72, 4.824], [6.292, 5.446, 4.815], [4.722, 2.721, 4.824], [4.714, 0.903, 5.388], [6.294, 3.636, 5.388], [1.58, 0.902, 5.389], [3.147, 3.63, 5.369], [3.149, 3.628, 7.329], [4.698, 0.892, 7.365], [1.598, 0.888, 7.369], [6.298, 3.654, 7.366], [4.724, 2.721, 7.965], [6.291, -0.004, 7.972], [1.578, 2.716, 7.971], [3.15, -0.005, 8.115], [4.724, 2.724, 9.84], [1.591, 2.719, 9.848], [9.431, 5.432, 9.85], [3.153, -0.008, 10.133], [3.154, 3.625, 10.409], [6.305, 3.545, 10.558], [1.507, 0.927, 10.558], [4.783, 0.956, 10.563], [6.33, 1.804, 12.153], [3.273, 3.572, 12.613], [2.116, 1.781, 13.981], [5.374, 3.604, 14.035], [5.35, -0.003, 14.0], [7.438, 3.634, 15.664], [1.164, -0.016, 15.664], [6.375, 1.805, 17.296], [3.263, 3.603, 17.312], [3.266, 0.02, 17.304], [5.332, 0.02, 18.985], [2.219, 1.801, 18.982], [5.35, 3.593, 18.977], [7.457, 3.634, 20.64], [1.163, -0.02, 20.653], [4.29, 1.804, 20.65], [6.374, 1.832, 22.266], [3.27, 3.585, 22.322], [3.276, 0.002, 22.326]]}}, {"contact_face": "(100)", "contact_strains_percent": [0.1, -3.6], "area_angstrom2": 42.8, "formula": "Al24Er15Ga20N45S15", "electron_barrier_eV": 1.27, "hole_barrier_eV": 2.91, "interface_energy_J_per_m2": 1.09, "rough_electron_barrier_at_the_opposite_face_eV": 0.19, "depth_of_the_deepest_atom_whose_bonding_differs_from_the_bulks_angstrom": 5.2, "k_mesh": [6, 4, 1], "largest_force_eV_per_angstrom": 0.345, "relaxation_settled": true, "thickest_mixed_layer_angstrom": 0.0, "contact_atoms": 30, "contact_atoms_over_3.6_angstrom_from_the_semiconductors": 18, "structure_from_the_learned_potential": {"lattice_angstrom": [[4.718, 2.724, 0.0], [-6.291, 5.448, 0.0], [-0.723, -1.605, 37.905]], "species": ["S", "Er", "Er", "Er", "S", "S", "S", "S", "S", "Er", "Er", "Er", "N", "N", "N", "N", "Al", "Al", "N", "Al", "Al", "Ga", "Ga", "N", "N", "Ga", "N", "N", "N", "Ga", "Ga", "Al", "Al", "Al", "Al", "Al", "N", "N", "N", "N", "N", "Ga", "Ga", "Ga", "Ga", "Ga", "N", "N", "N", "N", "N", "Al", "Al", "Al", "Al", "Al", "N", "N", "N", "N", "N", "Ga", "Ga", "Ga", "Ga", "Ga", "N", "N", "N", "N", "N", "Al", "Al", "Al", "Al", "Al", "N", "N", "N", "N", "N", "Ga", "Ga", "Ga", "Ga", "Ga", "N", "N", "N", "N", "N", "Al", "Al", "Al", "Al", "Al", "N", "N", "N", "N", "N", "Er", "Er", "Er", "S", "S", "S", "S", "S", "S", "Er", "Er", "Er", "Er", "Er", "Er", "S", "S", "S"], "cartesian_positions_angstrom": [[-2.137, 2.396, -16.056], [-3.45, 4.657, -16.158], [3.864, 2.835, -16.211], [0.224, 3.758, -16.121], [-1.089, 6.015, -16.011], [1.503, 1.477, -16.164], [-3.4, 4.566, -13.203], [3.725, 2.925, -13.421], [0.279, 3.79, -13.045], [1.42, 1.417, -13.48], [-1.156, 6.093, -13.242], [-1.854, 2.951, -11.306], [-1.723, 6.322, -10.9], [1.299, 1.116, -11.128], [2.835, 3.681, -10.353], [-3.484, 3.932, -9.992], [-1.773, 8.232, -10.546], [-3.442, 5.6, -10.8], [-0.183, 3.77, -9.939], [1.245, 2.915, -10.709], [-0.31, 5.634, -9.859], [3.003, 3.679, -8.317], [-3.141, 3.802, -8.019], [-6.294, 5.515, -8.725], [-3.189, 5.559, -7.251], [-0.078, 3.602, -7.977], [1.549, 2.736, -7.366], [-0.113, 5.553, -7.557], [-1.664, 2.691, -7.398], [-4.999, 6.249, -7.504], [-1.697, 6.8, -7.431], [-3.152, 5.439, -5.335], [-1.587, 2.704, -5.452], [-0.01, 5.451, -5.453], [0.025, -0.003, -5.298], [1.591, 2.767, -5.411], [-4.692, 6.403, -4.793], [-3.161, 3.611, -4.874], [-1.563, 6.312, -4.789], [3.151, 3.646, -4.826], [-0.015, 3.64, -4.908], [-4.718, 6.356, -2.846], [-3.145, 3.632, -2.846], [-1.573, 6.356, -2.846], [3.145, 3.632, -2.846], [0.0, 3.632, -2.846], [-3.145, 5.448, -2.178], [-1.573, 2.724, -2.178], [0.0, 5.448, -2.178], [0.0, 0.0, -2.178], [1.573, 2.724, -2.178], [-3.145, 5.448, -0.286], [-1.573, 2.724, -0.286], [0.0, 5.448, -0.286], [0.0, 0.0, -0.286], [1.573, 2.724, -0.286], [-4.718, 6.356, 0.286], [-3.145, 3.632, 0.286], [-1.573, 6.356, 0.286], [3.145, 3.632, 0.286], [0.0, 3.632, 0.286], [-4.718, 6.356, 2.252], [-3.145, 3.632, 2.252], [-1.573, 6.356, 2.252], [3.145, 3.632, 2.252], [0.0, 3.632, 2.252], [-3.145, 5.448, 2.919], [-1.573, 2.724, 2.919], [0.0, 5.448, 2.919], [0.0, 0.0, 2.919], [1.573, 2.724, 2.919], [-3.142, 5.445, 4.808], [-1.572, 2.728, 4.808], [0.005, 5.452, 4.807], [-0.001, -0.002, 4.807], [1.569, 2.725, 4.807], [-4.717, 6.352, 5.384], [-3.142, 3.632, 5.411], [-1.57, 6.35, 5.395], [3.142, 3.634, 5.384], [-0.003, 3.639, 5.395], [3.131, 3.637, 7.325], [-4.724, 6.344, 7.325], [-0.007, 3.654, 7.342], [-1.559, 6.341, 7.342], [-3.134, 3.64, 7.37], [1.553, 2.716, 7.989], [4.698, 2.714, 7.988], [-1.555, 2.718, 8.043], [-3.145, 5.469, 8.042], [0.018, 5.46, 8.07], [1.498, 2.662, 9.835], [4.624, 2.69, 9.833], [-1.525, 2.692, 9.917], [-3.157, 5.507, 9.915], [0.094, 5.507, 9.964], [3.059, 3.57, 10.526], [1.47, 0.867, 10.522], [-3.021, 3.705, 10.572], [0.035, 3.683, 10.64], [-1.519, 6.364, 10.636], [-1.692, 4.49, 12.317], [-5.428, 5.307, 12.515], [1.857, 3.586, 12.507], [-0.486, 2.145, 13.462], [-3.126, 6.713, 13.443], [0.595, 5.816, 13.513], [1.845, 3.512, 16.183], [-5.493, 5.327, 16.156], [-1.825, 4.418, 16.234], [-0.515, 2.152, 16.238], [-3.134, 6.688, 16.2], [0.533, 5.777, 16.27], [-5.491, 5.327, 19.008], [-1.82, 4.417, 19.095], [1.847, 3.51, 19.032], [0.539, 5.778, 19.008], [-0.514, 2.151, 19.016], [-3.134, 6.691, 18.947]]}, "structure_relaxed_in_r2scan": {"lattice_angstrom": [[4.718, 2.724, 0.0], [-6.291, 5.448, 0.0], [-0.616, -1.657, 37.526]], "species": ["S", "Er", "Er", "Er", "S", "S", "S", "S", "S", "Er", "Er", "Er", "N", "N", "N", "N", "Al", "Al", "N", "Al", "Al", "Ga", "Ga", "N", "N", "Ga", "N", "N", "N", "Ga", "Ga", "Al", "Al", "Al", "Al", "Al", "N", "N", "N", "N", "N", "Ga", "Ga", "Ga", "Ga", "Ga", "N", "N", "N", "N", "N", "Al", "Al", "Al", "Al", "Al", "N", "N", "N", "N", "N", "Ga", "Ga", "Ga", "Ga", "Ga", "N", "N", "N", "N", "N", "Al", "Al", "Al", "Al", "Al", "N", "N", "N", "N", "N", "Ga", "Ga", "Ga", "Ga", "Ga", "N", "N", "N", "N", "N", "Al", "Al", "Al", "Al", "Al", "N", "N", "N", "N", "N", "Er", "Er", "Er", "S", "S", "S", "S", "S", "S", "Er", "Er", "Er", "Er", "Er", "Er", "S", "S", "S"], "cartesian_positions_angstrom": [[-2.21, 2.468, -15.993], [-3.545, 4.716, -16.006], [3.805, 2.917, -16.065], [0.155, 3.836, -15.878], [-1.19, 6.086, -16.015], [1.437, 1.558, -16.078], [-3.447, 4.569, -13.168], [3.671, 3.017, -13.336], [0.248, 3.85, -13.024], [1.4, 1.446, -13.424], [-1.226, 6.143, -13.332], [-1.85, 2.881, -11.424], [-1.766, 6.368, -10.945], [1.306, 1.103, -11.051], [2.82, 3.701, -10.311], [-3.466, 3.875, -10.029], [-1.789, 8.234, -10.557], [-3.434, 5.546, -10.895], [-0.22, 3.753, -9.975], [1.245, 2.906, -10.733], [-0.234, 5.556, -10.385], [2.99, 3.698, -8.334], [-3.202, 3.746, -8.08], [-6.319, 5.499, -8.696], [-3.188, 5.54, -7.284], [-0.12, 3.675, -8.034], [1.508, 2.751, -7.378], [-0.068, 5.526, -7.35], [-1.671, 2.707, -7.396], [-4.967, 6.278, -7.591], [-1.636, 6.706, -7.519], [-3.152, 5.435, -5.365], [-1.586, 2.71, -5.467], [0.006, 5.442, -5.424], [0.028, -0.014, -5.299], [1.579, 2.761, -5.436], [-4.693, 6.392, -4.788], [-3.147, 3.62, -4.833], [-1.568, 6.318, -4.775], [3.151, 3.636, -4.83], [-0.011, 3.626, -4.859], [-4.718, 6.356, -2.846], [-3.145, 3.632, -2.846], [-1.573, 6.356, -2.846], [3.145, 3.632, -2.846], [0.0, 3.632, -2.846], [-3.145, 5.448, -2.178], [-1.573, 2.724, -2.178], [0.0, 5.448, -2.178], [0.0, 0.0, -2.178], [1.573, 2.724, -2.178], [-3.145, 5.448, -0.286], [-1.573, 2.724, -0.286], [0.0, 5.448, -0.286], [0.0, 0.0, -0.286], [1.573, 2.724, -0.286], [-4.718, 6.356, 0.286], [-3.145, 3.632, 0.286], [-1.573, 6.356, 0.286], [3.145, 3.632, 0.286], [0.0, 3.632, 0.286], [-4.718, 6.356, 2.252], [-3.145, 3.632, 2.252], [-1.573, 6.356, 2.252], [3.145, 3.632, 2.252], [0.0, 3.632, 2.252], [-3.145, 5.448, 2.919], [-1.573, 2.724, 2.919], [0.0, 5.448, 2.919], [0.0, 0.0, 2.919], [1.573, 2.724, 2.919], [-3.145, 5.445, 4.82], [-1.576, 2.727, 4.82], [0.003, 5.45, 4.82], [-0.005, -0.004, 4.818], [1.566, 2.723, 4.818], [-4.722, 6.352, 5.376], [-3.144, 3.633, 5.398], [-1.571, 6.351, 5.384], [3.139, 3.632, 5.376], [-0.004, 3.637, 5.385], [3.125, 3.63, 7.341], [-4.732, 6.342, 7.341], [-0.008, 3.65, 7.355], [-1.563, 6.342, 7.355], [-3.134, 3.64, 7.382], [1.549, 2.71, 7.98], [4.692, 2.712, 7.978], [-1.557, 2.713, 8.015], [-3.15, 5.469, 8.014], [0.016, 5.459, 8.04], [1.49, 2.664, 9.859], [4.62, 2.684, 9.857], [-1.535, 2.692, 9.923], [-3.16, 5.499, 9.92], [0.094, 5.504, 9.968], [3.044, 3.574, 10.5], [1.467, 0.852, 10.495], [-3.019, 3.706, 10.506], [0.022, 3.681, 10.584], [-1.524, 6.353, 10.582], [-1.681, 4.495, 12.314], [-5.396, 5.345, 12.543], [1.913, 3.583, 12.544], [-0.47, 2.169, 13.356], [-3.092, 6.708, 13.337], [0.616, 5.828, 13.376], [1.878, 3.524, 15.941], [-5.467, 5.34, 15.949], [-1.798, 4.431, 16.007], [-0.484, 2.173, 16.084], [-3.107, 6.705, 16.059], [0.565, 5.784, 16.095], [-5.47, 5.334, 18.762], [-1.782, 4.448, 18.802], [1.865, 3.53, 18.754], [0.581, 5.801, 18.806], [-0.487, 2.165, 18.839], [-3.115, 6.714, 18.758]]}}], "notes_on_the_results": {"notes": ["the search could add or remove atoms at the chemical potentials given, as if from a reservoir, and the interface energy includes what that gained; had the two crystals been their only source, with pure elements left over or the alloy's proportions shifted, the same cells would give 0.84 J/m², or less if those elements reacted in turn"]}, "run_times": ["structure search with the learned potential PET-MAD, 2 runs (92 to 119 atoms): 460 to 485 s each on 16 vCPUs (Intel Xeon).", "r²SCAN relaxation in our DFT code, 2 runs (92 to 119 atoms): 313 to 564 s each on 16 vCPUs (Intel Xeon).", "r²SCAN single point in our DFT code (92 atoms): 344 s on 16 vCPUs (Intel Xeon).", "r²SCAN single point in our DFT code (119 atoms): 129 s on 16 vCPUs (Intel Xeon)."]}